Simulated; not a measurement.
{"formula": "CrPO4", "space_group": "Imma", "property": "effective masses", "method": {"name": "r²SCAN+U without spin–orbit coupling or phonons, as the bare bands' conductivity masses, averaged over each edge's carriers at 300 K", "program": "The DFT code and BoltzTraP2 26.3.1"}, "notes": ["A carrier's mass is the harmonic mean over directions.", "The distance to the next band is the least at one k-point, among the states within 0.1 eV of the edge.", "The moments are held in their order, which a real crystal may have lost at 300 K. Another order, even of nearly the same energy, can halve or double a heavy mass.", "Values are capped at 50 mₑ. A heavier mass is only rough, and the interpolation's noise can make it far too light.", "These masses can depend strongly on the U, and with the same U two codes differed by a quarter in one of our tests. Real carriers in such a crystal may hop as small polarons, which are left out.", "The remaining notes are on the crystal's structure and ground state.", "In our tests on oxides, the gap in r²SCAN with a U missed measured ones by 0.5 eV on average, and was about as often too wide as too narrow.", "r²SCAN+U can choose the wrong magnetic order, or give one to a crystal that really has none."], "caution": "Some of these results are doubtful; see the notes after them.", "structure": {"cell": {"a": 10.451, "b": 12.935, "c": 6.316}, "sites": [["Cr", "4a", 0, 0, 0], ["Cr", "8g", 0.25, 0.1343, 0.25], ["P", "4e", 0, 0.25, 0.0823], ["P", "8g", 0.25, 0.5732, 0.25], ["O", "8h", 0, 0.1506, 0.9563], ["O", "8i", 0.1223, 0.25, 0.2271], ["O", "16j", 0.1389, 0.0096, 0.2151], ["O", "16j", 0.224, 0.1362, 0.5557]], "relaxed_in": "r²SCAN+U (U = 1 eV on Cr)", "starting_structure": "a measured one from the Crystallography Open Database"}, "values": {"electron_mass_mₑ": 4.6, "electron_masses_by_direction_mₑ": {"along c": 2.5, "along a": 4.1, "along b": "over 50"}, "electron_density_of_states_mass_mₑ": 6.1, "effective_density_of_conduction_states_at_300_K_per_cm3": 3.8e+20, "distance_to_the_next_conduction_band_of_its_spin_eV": 0.0, "hole_mass_mₑ": 7.3, "hole_masses_by_direction_mₑ": {"along c": 2.9, "along a": 17, "along b": "over 50"}, "hole_density_of_states_mass_mₑ": 7.0, "effective_density_of_valence_states_at_300_K_per_cm3": 4.6e+20, "distance_to_the_next_valence_band_of_its_spin_eV": 0.0}, "ground_state": {"method": "r²SCAN+U", "program": "dft", "energy_above_hull_meV_per_atom": 0, "magnetic_order": "antiferromagnetic"}, "notes_on_the_results": {"notes": ["Electrons: 2.49 mₑ along c, 4.11 along a and over 280 along b, with a harmonic mean of 4.62. Their density-of-states mass, with all bands and valleys, is 6.12 mₑ. At the edge's own wavevector, the next band of its spin lies 0.07 eV higher. Among the states within 0.1 eV of the edge, that vertical distance falls to zero.", "Holes: 2.85 mₑ along c, 16.9 along a and 640 along b, with a harmonic mean of 7.28. Their density-of-states mass, with all bands and valleys, is 6.98 mₑ. At the edge's own wavevector, the next band of its spin lies 0.08 eV lower. Among the states within 0.1 eV of the edge, that vertical distance falls to zero.", "The magnetic cell is twice as large as the crystal's primitive cell. That folds the bands, so the next band can be the same one, brought from another wavevector."], "on_the_method": {"known_error": "We have no test on magnets or on bands as narrow as its electrons' and holes', whose masses depend strongly on the functional and the U, and whose real carriers often hop as small polarons."}}, "run_times": {"this_property": ["r²SCAN+U single point with band energies, 10 runs (72 atoms, 48 k-points, spin-polarised): from 40 s (bands at 1 k-point) to 6.3 min (bands at 160 k-points) on 16 vCPUs (AMD EPYC), summing to 34 min.", "BoltzTraP2, band interpolation and Boltzmann transport (72 atoms, 32 bands, 346 irreducible k-points): 10 s on 4 vCPUs (AMD EPYC).", "Together these used 9.1 vCPU-hours."]}}